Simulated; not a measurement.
{"formula": "Ca3Cu2O4Br2", "space_group": "I4/mmm", "property": "lattice thermal conductivity", "of": {"temperature_K": 600}, "method": {"name": "the phonons' Boltzmann equation with three-phonon, four-phonon and isotope scattering but none by spins, and wave-like tunnelling between branches, on forces from r²SCAN+rVV10", "program": "The DFT code, phono3py 4.13 and FourPhonon 1.3, with our own scripts for the force constants", "known_error": "In our test of r²SCAN+rVV10 near 300 K on 14 crystals of layers or chains, and none of molecules, it was typically a factor of 1.4 from the measured value, and mostly too high. None of those was a metal or a magnet, or held hydrogen."}, "notes": ["The crystal is taken as perfectly ordered, and any mixing of its elements on one kind of site, as in a solid solution, would usually lower the conductivity, and greatly if their masses differ widely.", "The conductivity is a mean over directions, for the perfect lattice as it is at 0 K, whether or not that survives to this temperature.", "The force constants were fitted to the forces in 42 randomly displaced supercells, with Born charges found by perturbation theory with PBEsol+U, on the crystal as relaxed in that, with a U of 7 eV on Cu.", "The strongest bonds set the cubic forces' share, which says little of a loosely held atom.", "The carriers' medians are weighted by the heat that each mode carries, and that of the free path needn't be the product of the other two. These medians follow whichever modes still carry the heat, so more scattering can raise them.", "Branches are counted from the lowest at each wavevector.", "The phonons' mesh has 726 wavevectors, and a listed mode's share of the heat is that of all its equivalent wavevectors together. The modes nearest Γ also stand for the longer waves that the mesh misses, so their shares, and those of the lowest frequencies, depend on the mesh. The four-phonon rates are sampled at random, so the lifetime and share of a mode that is scattered mostly that way can be far off.", "Tunnelling between branches is in the conductivity, and is left out of the shares of the heat and of the medians.", "An element's sites are numbered in the order in which the structure lists them.", "The heat capacity and the diffusivity too are the vibrations' alone.", "Wavevectors q are in the reciprocal axes of the conventional cell.", "The remaining notes are on the crystal's structure and ground state.", "Without a U, the gap in r²SCAN+rVV10 of a compound with moments on an open d shell can be several times too narrow.", "r²SCAN+rVV10 can choose the wrong magnetic order, or give one to a crystal that really has none."], "caution": "Some of these results are doubtful; see the notes after them.", "structure": {"cell": {"a": 3.838, "c": 23.416}, "sites": [["Ca", "2a", 0, 0, 0], ["Ca", "4e", 0, 0, 0.1326], ["Cu", "4e", 0, 0, 0.4348], ["O", "8g", 0, 0.5, 0.0675], ["Br", "4e", 0, 0, 0.3078]], "relaxed_in": "r²SCAN+rVV10", "starting_structure": "a calculated one from the Materials Project"}, "values": {"conductivity_W_per_m_K": 2.1, "conductivity_by_axis_W_per_m_K": {"a": 2.9, "b": 2.9, "c": null}, "isotopically_pure_conductivity_W_per_m_K": 2.1, "conductivity_in_100_nm_grains_W_per_m_K": 1.9, "frequency_below_which_heat_is_carried_in_100_nm_grains_cm-1": {"50%": 120, "90%": 485}, "percent_of_heat_by_the_lowest_three_branches_in_100_nm_grains": 35, "lattice_thermal_diffusivity_mm2_per_s": 0.83, "isochoric_heat_capacity_MJ_per_m3_K": 2.54, "heat_carriers": {"median_free_path_nm": 2.9, "median_speed_km_per_s": 2.7, "median_lifetime_ps": 1.3, "percent_of_heat_capacity_that_carries_half_the_heat": 4.3}, "frequency_below_which_heat_is_carried_cm-1": {"50%": 103, "90%": 415}, "percent_of_heat_by_frequency_cm-1": {"0 to 100": 49, "100 to 200": 25, "200 to 300": 11, "300 to 400": 4, "400 to 500": 2, "500 to 600": 8, "over 600": 1}, "percent_of_heat_by_branch": {"1": 13, "2": 15, "3": 12, "4": 6, "5": 4, "6": 2, "7 to 33": 48}, "modes_that_carry_the_most_heat": [{"branch": 3, "at": "q = (1/11, 0, 1/3)", "equivalent_wavevectors": 8, "frequency_cm-1": 52, "speed_km_per_s": 5.3, "lifetime_ps": 4.6, "percent_of_heat": 3.4}, {"branch": 2, "at": "q = (1/11, 0, 1/3)", "equivalent_wavevectors": 8, "frequency_cm-1": 34, "speed_km_per_s": 3.7, "lifetime_ps": 8.9, "percent_of_heat": 3.2}, {"branch": 2, "at": "q = (1/11, 0, 0)", "equivalent_wavevectors": 4, "frequency_cm-1": 33, "speed_km_per_s": 3.8, "lifetime_ps": 12, "percent_of_heat": 2.8}, {"branch": 3, "at": "q = (1/11, 0, 0)", "equivalent_wavevectors": 4, "frequency_cm-1": 50, "speed_km_per_s": 5.4, "lifetime_ps": 5.5, "percent_of_heat": 2.6}, {"branch": 4, "at": "q = (1/11, 0, 2/3)", "equivalent_wavevectors": 8, "frequency_cm-1": 56, "speed_km_per_s": 5.2, "lifetime_ps": 4.1, "percent_of_heat": 2.1}, {"branch": 3, "at": "q = (0, 0, 1/3)", "equivalent_wavevectors": 2, "frequency_cm-1": 13, "speed_km_per_s": 2.7, "lifetime_ps": 72, "percent_of_heat": 2.1}, {"branch": 11, "at": "q = (2/11, 1/11, 2/3)", "equivalent_wavevectors": 16, "frequency_cm-1": 153, "speed_km_per_s": 5.7, "lifetime_ps": 1.3, "percent_of_heat": 1.4}, {"branch": 2, "at": "q = (1/11, 0, 2/3)", "equivalent_wavevectors": 8, "frequency_cm-1": 39, "speed_km_per_s": 3.5, "lifetime_ps": 5.8, "percent_of_heat": 1.4}], "heat_capacity_weighted_anharmonic_linewidth_percent_of_frequency": 7.4, "cubic_forces_at_classical_thermal_displacements_percent_of_harmonic": 25, "four_phonon_percent_of_heat_carrying_phonons_scattering": 17, "tunnelling_percent_of_conductivity": 17}, "ground_state": {"method": "r²SCAN+rVV10", "program": "dft", "energy_above_hull_meV_per_atom": 0, "magnetic_order": "antiferromagnetic"}, "notes_on_the_results": {"notes": ["The lowest value by direction isn't settled, since much of it is tunnelling between modes, which this method overestimates across weakly bound layers or chains. So only the highest counts as a value.", "The forces are those of the antiferromagnetic state that was calculated, at 0 K. Its spins then have less symmetry than the crystal, so the fit averages the force constants over their domains, and misses the harmonic forces by 1.0%. Heat that the spins carry is left out, and so is their scattering of phonons. That scattering would lower the lattice's part, above all where the spins are disordered. In our test at 300 K, MnF₂, MnO and MnTe, and NiO and Fe₂O₃ with a U, came out at 0.7 to 1.4 times their measured conductivities, but Cr₂O₃ at 3.4 times.", "The conductivity would be 21% higher without four-phonon scattering, and 2% lower in the relaxation-time approximation.", "Our own correction for the longest sound waves, which phono3py's mesh samples poorly, gives 7% of the conductivity.", "The grains' walls are taken to scatter every phonon. The conductivity in grains includes 0.37 W/(m K) of tunnelling, which was calculated again with the walls' scattering added to the modes' widths.", "Tunnelling isn't calculated again for the mean values without four-phonon scattering and with one isotope of each element, but is held at 0.37 W/(m K).", "By the fitted force constants, the lowest optical mode at Γ is 58 cm⁻¹, moving the atoms mostly perpendicular to c, with 56% of its kinetic energy on Br, 22% on Ca (22% on Ca2) and 15% on Cu; and the lowest mode of the waves that double the cell, at the zone-boundary point q = (0, 0, 1), is 25 cm⁻¹, moving the atoms mostly perpendicular to c, with 33% of its kinetic energy on Cu, 29% on Ca (18% on Ca2 and 11% on Ca1), 22% on Br and 16% on O. Under 40 cm⁻¹ the fit can be off by tens of cm⁻¹, and can hide a weak instability. A mode can be low because its atoms are heavy, so these shares needn't show which atom is held most loosely.", "At 600 K its phonons are strongly damped. Heat then also shifts their frequencies, which is left out, and can change the value by a third or more.", "A separate calculation of its harmonic spectrum, by frozen waves, found no imaginary mode at its own wavevectors."]}, "run_times": {"this_property": ["Drawing of randomly displaced supercells: 1 s on 4 vCPUs (AMD EPYC).", "r²SCAN+rVV10 single point, 46 runs (spin-polarised): from 30 s (66 atoms, 12 k-points) to 2.1 min (110 atoms, 12 k-points) on 16 vCPUs, summing to 44 min.", "PBEsol+U single point, 4 runs (22 atoms, spin-polarised): from 10 s (20 k-points, light settings) to 19 s (36 k-points) on 4 vCPUs (AMD EPYC), summing to 60 s.", "PBEsol+U search for the lowest filling of the orbitals, 2 runs (22 atoms, 9 k-points, spin-polarised, light settings): 7 to 18 s each on 4 vCPUs (AMD EPYC).", "PBEsol+U relaxation, 2 runs (22 atoms, spin-polarised): 13 s (100 k-points, 2 steps) and 19 s (36 k-points, 7 steps) on 16 vCPUs (AMD EPYC).", "PBEsol+U single point with band energies, 4 runs (22 atoms, 100 k-points, spin-polarised): from 17 s (bands at 17 k-points) to 44 s (bands at 91 k-points) on 16 vCPUs (AMD EPYC), summing to 1.9 min.", "PBEsol+U DFPT permittivity and Born charges with their ground state (22 atoms, 72 k-points, further k-points of its own for the field's response, spin-polarised): 62 s on 16 vCPUs (AMD EPYC).", "phono3py and FourPhonon, phonon Boltzmann transport with three-phonon scattering and randomly sampled four-phonon processes, after a fit of force constants to given forces (11 atoms, 726 three-phonon q-points): 4.1 min on 16 vCPUs (AMD EPYC).", "Together these used 14 vCPU-hours."]}}